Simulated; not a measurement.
{"material": "amorphous Al₅₄Ti₄₆ oxide", "nominal_atomic_percent": {"Al": 19.78, "O": 63.37, "Ti": 16.85}, "how_its_cells_were_made": "The learned potential PET-MAD-S 1.6 cooled 6 melts of about 101 atoms (starting temperature 3000 to 3500 K) at 67 to 76 K/ps, with its pressure corrected to DFT's, to 45% of their starting temperature, and then to 300 K in a few ps. VASP, in r²SCAN+rVV10 without spin, then relaxed each glass's atoms and volume at 0 K. Springs kept the hot anions from pairing. So fast a quench leaves more disorder than a real glass has, and the composition may really crystallise or unmix.", "cells": 6, "density": {"method": "The volume that VASP's r²SCAN+rVV10 gave after the learned potential's quench.", "known_error": "It was 4% from the measured density (root mean square) in 45 oxide glasses and dense films.", "g_per_cm3": 3.55}, "thermal_conductivity": {"method": "Calculated by the harmonic theory of Allen and Feldman, in r²SCAN+rVV10 without spin, by our plane-wave PAW DFT code. That relaxed each cell's atoms again at its volume, to 0.003 eV/Å, and found its force constants by perturbation theory, at 500 eV and Γ. They were interpolated to 4×4×4 wavevectors, with the long-ranged forces of the Born charges. A mode's diffusivity sums its couplings to the others by the heat flux, and we gave that sum's delta function a Gaussian's standard deviation of 1.4 meV, which is four spacings of the lower half of the modes. The modes have Bose–Einstein statistics, and the structure is frozen at every temperature. Anharmonicity, the long free paths of sound waves, any electrons' heat and a film's interfaces are left out.", "known_error": "It usually reads low, and it failed its check on films. For about 55 bulk oxide glasses at room temperature, it gave a median 0.8 of the measured value, and 0.65 to 1.1 for eight in ten. About a quarter of those were measured as diffusivities, which we multiplied by our own heat capacities. For 19 oxide and nitride films the median was 0.8 too, but that range was 0.5 to 1.6, and it predicted the changes between one laboratory's films no better than assuming none. In–Zn and In–Ga–Zn oxides read 0.45 to 0.75, and no oxide of Hf or Zr could be checked. Other temperatures are nearly unchecked, and the cold values can be much lower still, as Si₃N₄'s was at 100 K.", "numerical_tests": "In tests on three to fourteen oxide cells each, other k-points, a higher cutoff or HSE06 moved the value at 300 K by under 2%. Twice the atoms moved Al₂O₃'s by 2%, and SiO₂'s by −1 ± 8%. VASP's force constants, with our own sum, agreed within 3% in two cells.", "cautions": ["Some of these results are doubtful; see the notes after them."], "at_300_k_w_per_m_k": 1.34, "its_standard_error_over_the_cells": 0.03, "by_cell_at_300_k_w_per_m_k": {"1": 1.38, "2": 1.46, "3": 1.27, "4": 1.31, "5": 1.29, "6": 1.3}, "thermal_diffusivity_at_300_k_mm2_per_s": 0.521, "by_temperature_w_per_m_k": {"100 K": 0.536, "150 K": 0.83, "200 K": 1.05, "250 K": 1.22, "300 K": 1.34, "400 K": 1.49, "500 K": 1.58, "600 K": 1.63}, "notes_on_the_results": {"cautions": ["In cell 2, some interpolated modes away from Γ are imaginary, and are left out.", "In cell 1, halving or doubling the Gaussian changes the value at 100 K by 10%."]}}, "minimum_thermal_conductivity": {"method": "Cahill and Pohl's formula, for comparison, with the speeds of sound from Voigt's averages of VASP's r²SCAN+rVV10 elastic constants. For those a learned potential proposed how the ions follow a strain.", "known_error": "For about 75 oxides and nitrides, the value at 300 K was a median 1.0 times the measured one, and 0.7 to 1.6 for eight in ten. Such cells' Young's moduli average about a fifth under the measured ones, so the speeds are probably a tenth low.", "longitudinal_and_transverse_speeds_km_per_s": [7.38, 3.89], "at_300_k_w_per_m_k": 1.3, "at_high_temperature_w_per_m_k": 1.7}, "thermodynamics": {"method": "Our harmonic sums over the same r²SCAN+rVV10 modes of our DFT code, at constant volume.", "known_error": "They weren't checked against measurements. They leave out anharmonicity, expansion, the glass transition and the configurational entropy.", "heat_capacity_j_per_g_k": {"100 K": 0.226, "150 K": 0.389, "200 K": 0.527, "250 K": 0.637, "300 K": 0.722, "400 K": 0.836, "500 K": 0.903, "600 K": 0.945}, "vibrational_entropy_at_300_k_j_per_k_and_mole_of_atoms": 14.8, "zero_point_energy_mev_per_atom": 83.4}, "vibrations": {"method": "Our sums over the same harmonic r²SCAN+rVV10 modes and Allen–Feldman diffusivities of our DFT code, with the cells pooled. A participation ratio is 1 where all atoms share a mode's energy equally.", "known_error": "They weren't checked against measurements. In four cells of various glasses, VASP's wavenumbers agreed within about 5 cm⁻¹ (root mean square). So small a cell describes the lowest band poorly, and overstates a localised mode's participation ratio.", "columns": ["per cent of the modes", "their mean diffusivity in mm²/s", "per cent of the conductivity at 300 K", "their mean participation ratio at Γ", "per cent of the infrared intensity at Γ, by the Born charges of every cell"], "by_wavenumber_per_cm": {"0 to 100": [3.1, 1.12, 9.8, 0.31, 0.5], "100 to 200": [12.6, 0.659, 22.3, 0.44, 3.2], "200 to 300": [16.1, 0.561, 22.5, 0.48, 8.5], "300 to 400": [15.2, 0.524, 17.8, 0.49, 14.6], "400 to 500": [13.6, 0.436, 11.6, 0.46, 17.9], "500 to 600": [12.4, 0.375, 7.6, 0.42, 19.7], "600 to 700": [9.7, 0.308, 4.0, 0.37, 16.7], "700 to 800": [8.0, 0.293, 2.5, 0.29, 10.4], "800 to 900": [6.3, 0.278, 1.5, 0.21, 5.5], "900 to 1000": [2.5, 0.219, 0.4, 0.09, 2.1], "1000 to 1100": [0.5, 0.079, 0.0, 0.03, 0.9]}}, "dielectric_response": {"method": "Perturbation theory in r²SCAN+rVV10 by our DFT code, on a shifted 2×2×2 mesh, with the ions' part from the harmonic modes at Γ. One soft mode can dominate that part in a cell, so these are medians over every cell.", "known_error": "These weren't themselves checked against measurements. In 356 oxide cells both constants were a median 2% above those of a method in VASP, whose static constant erred by about 25% against measured oxides. That one was 1.6 to 1.8 times too high for five of nine films with much La or Zr, and only 0.4 to 0.6 of the four highest measured constants, those of Nb₂O₅, SrTa₂O₆, LaLuO₃ and a bismuth borate.", "electronic_dielectric_constant": 4.05, "static_dielectric_constant": 15.7, "mean_born_charges_e": {"Al": 3.09, "O": -2.19, "Ti": 4.62}}, "run_times": ["r²SCAN+rVV10 relaxation, perturbation theory with a field and Allen–Feldman sums in our DFT code, 6 runs (101 atoms): 380 to 526 s each on 16 vCPUs (AMD EPYC)."]}